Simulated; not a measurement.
{"series": "Hyperfine couplings: single H atoms in oxygen vacancies in amorphous In–Zn oxide (In:Zn = 1:3)", "what_changes": "the site", "about": "These values are gathered from the members' own records, and the series may have further members that aren't given here. A pair of members is compared in the methods that have both. The methods disagree on it if two put it in opposite orders, each by more than any stated margin, and it's otherwise too close to tell if one is within that margin. Signs are counted likewise. A percentage is null where the mean size is within the margin. Agreement between methods doesn't show that they're right.", "quantities": [{"quantity": "the standard deviation of the whole ESR pattern at charge 0 (with one electron trapped on metals), in mT", "methods_and_checks": ["Plane-wave PAW DFT in VASP 6.6.1, with the potentials In_d, Ga_d_GW, Zn, O and H, at 450 eV, in a periodic amorphous cell of about 72 metal atoms, made self-consistent at the one k-point (¼, ¼, ¼). Each run begins with a rough one in PBEsol, which in a charged cell gives a BRMIX warning, as it starts from neutral atoms. Every run is a single point at a structure that r²SCAN relaxed in our DFT code, in a cell that a learned potential had quenched. A defect's structure is a minimum from a search about one site. It needn't be the lowest there, nor its charge the stable one. Its O are matched to the perfect film's by the least movement, which also names any vacant site, and a distance from the defect is from the nearest of that site and its H. r²SCAN and LAK are meta-GGAs, and HSE06 is a screened hybrid. A hyperfine coupling, as ESR or ENDOR sees it, is between the cell's one unpaired electron and a nucleus, with the atoms at rest, scalar relativity and no spin–orbit coupling. It has an isotropic (Fermi contact) part and a dipolar one, and its principal values include both. The core's polarisation is included for O, and left out for the metals. The nuclear g-factors are 5.586 for ¹H, −0.758 for ¹⁷O, 1.231 for ¹¹⁵In, 1.344 for ⁶⁹Ga and 0.350 for ⁶⁷Zn, from PySCF's table. An atom's spin is that within its own sphere, so the atoms' spins add up to less than one, and H's small sphere holds only about 37% of a neutral H atom's. The spread is the share of the atoms over which the spin lies, by the participation ratio of their spins' sizes. The pattern's standard deviation is that in field of all the ESR lines together, resolved splittings included, from the couplings of all the cell's In, Ga and H, taken as those isotopes, over all directions, at a g of 2 and in a much greater field. It isn't one line's width, and where one nucleus gives most of it, ESR may see separate lines. In, Ga and Zn count as bonded to O within 2.65, 2.35 and 2.5 Å, and to H within 2.45, 2.2 and 2.25, and H to O within 1.3. Such a form is almost never the stable one, and many sites have none. In eight small radicals in r²SCAN, each element's largest principal values were on average within 3% of those of PySCF with all electrons. In another, whose spin lies in a p orbital of O, r²SCAN's isotropic part there was 50% too large, and HSE06's 4%. At a Zn with spin in its d shell, the core's term that is left out can exceed the isotropic coupling. In six defects' cells in r²SCAN, four k-points moved the largest isotropic coupling by at most 3%, though in three the gap closed, so a larger cell, which wasn't tried, might not hold the electron so. LAK's and HSE06's values are at r²SCAN's structure, and would differ at their own. No second code has repeated a film. Against the largest principal values at ten nuclei, of interstitial Zn in ZnSe, H in CaF₂, muonium in MgO and the radicals ZnH, GaO and InO, HSE06's median miss was 5%, with eight within 30%, which passes our bars of 15% and three quarters. r²SCAN's was 5%, and LAK's 6%. But the only Ga and In among them, in GaO and InO, were 46 and 68% too small in HSE06, 30 and 44% in r²SCAN, and 10 and 12% in LAK. We found no measured coupling of a vacancy, or in a film."], "members": [{"member": "cell 1, site 89", "note": "Its form is shallow in r²SCAN, and may ionise in a larger cell.", "r²SCAN": 92.4, "LAK": 76.9, "HSE06": 96.3}, {"member": "cell 4, site 120", "note": "Its form is shallow in r²SCAN, and may ionise in a larger cell.", "r²SCAN": 106.2, "LAK": 103.8, "HSE06": 126.2}, {"member": "cell 6, site 104", "note": "Its form is shallow in r²SCAN, and may ionise in a larger cell. Its form lies over another that a wider search found at its site. Its form relaxes to another structure in HSE06.", "r²SCAN": 16.9, "LAK": 12.5, "HSE06": 13.7}, {"member": "cell 6, site 74"}]}, {"quantity": "¹H's isotropic coupling at an H that isn't a hydroxyl's at charge 0 (with one electron trapped on metals), in MHz", "methods_and_checks": ["Plane-wave PAW DFT in VASP 6.6.1, with the potentials In_d, Ga_d_GW, Zn, O and H, at 450 eV, in a periodic amorphous cell of about 72 metal atoms, made self-consistent at the one k-point (¼, ¼, ¼). Each run begins with a rough one in PBEsol, which in a charged cell gives a BRMIX warning, as it starts from neutral atoms. Every run is a single point at a structure that r²SCAN relaxed in our DFT code, in a cell that a learned potential had quenched. A defect's structure is a minimum from a search about one site. It needn't be the lowest there, nor its charge the stable one. Its O are matched to the perfect film's by the least movement, which also names any vacant site, and a distance from the defect is from the nearest of that site and its H. r²SCAN and LAK are meta-GGAs, and HSE06 is a screened hybrid. A hyperfine coupling, as ESR or ENDOR sees it, is between the cell's one unpaired electron and a nucleus, with the atoms at rest, scalar relativity and no spin–orbit coupling. It has an isotropic (Fermi contact) part and a dipolar one, and its principal values include both. The core's polarisation is included for O, and left out for the metals. The nuclear g-factors are 5.586 for ¹H, −0.758 for ¹⁷O, 1.231 for ¹¹⁵In, 1.344 for ⁶⁹Ga and 0.350 for ⁶⁷Zn, from PySCF's table. An atom's spin is that within its own sphere, so the atoms' spins add up to less than one, and H's small sphere holds only about 37% of a neutral H atom's. The spread is the share of the atoms over which the spin lies, by the participation ratio of their spins' sizes. The pattern's standard deviation is that in field of all the ESR lines together, resolved splittings included, from the couplings of all the cell's In, Ga and H, taken as those isotopes, over all directions, at a g of 2 and in a much greater field. It isn't one line's width, and where one nucleus gives most of it, ESR may see separate lines. In, Ga and Zn count as bonded to O within 2.65, 2.35 and 2.5 Å, and to H within 2.45, 2.2 and 2.25, and H to O within 1.3. Such a form is almost never the stable one, and many sites have none. In eight small radicals in r²SCAN, each element's largest principal values were on average within 3% of those of PySCF with all electrons. In another, whose spin lies in a p orbital of O, r²SCAN's isotropic part there was 50% too large, and HSE06's 4%. At a Zn with spin in its d shell, the core's term that is left out can exceed the isotropic coupling. In six defects' cells in r²SCAN, four k-points moved the largest isotropic coupling by at most 3%, though in three the gap closed, so a larger cell, which wasn't tried, might not hold the electron so. LAK's and HSE06's values are at r²SCAN's structure, and would differ at their own. No second code has repeated a film. Against the largest principal values at ten nuclei, of interstitial Zn in ZnSe, H in CaF₂, muonium in MgO and the radicals ZnH, GaO and InO, HSE06's median miss was 5%, with eight within 30%, which passes our bars of 15% and three quarters. r²SCAN's was 5%, and LAK's 6%. But the only Ga and In among them, in GaO and InO, were 46 and 68% too small in HSE06, 30 and 44% in r²SCAN, and 10 and 12% in LAK. We found no measured coupling of a vacancy, or in a film."], "members": [{"note": "Its form is shallow in r²SCAN, and may ionise in a larger cell.", "r²SCAN": 163.0, "LAK": 155.0, "HSE06": 151.0}, {"note": "Its form is shallow in r²SCAN, and may ionise in a larger cell.", "r²SCAN": 15.0, "LAK": 12.0, "HSE06": 11.0}, {"note": "Its form is shallow in r²SCAN, and may ionise in a larger cell. Its form lies over another that a wider search found at its site. Its form relaxes to another structure in HSE06.", "r²SCAN": 9.0, "LAK": 7.0, "HSE06": 6.0}]}, {"quantity": "⁶⁷Zn's isotropic coupling at the metal with the most spin at charge 0 (with one electron trapped on metals), in MHz", "methods_and_checks": ["Plane-wave PAW DFT in VASP 6.6.1, with the potentials In_d, Ga_d_GW, Zn, O and H, at 450 eV, in a periodic amorphous cell of about 72 metal atoms, made self-consistent at the one k-point (¼, ¼, ¼). Each run begins with a rough one in PBEsol, which in a charged cell gives a BRMIX warning, as it starts from neutral atoms. Every run is a single point at a structure that r²SCAN relaxed in our DFT code, in a cell that a learned potential had quenched. A defect's structure is a minimum from a search about one site. It needn't be the lowest there, nor its charge the stable one. Its O are matched to the perfect film's by the least movement, which also names any vacant site, and a distance from the defect is from the nearest of that site and its H. r²SCAN and LAK are meta-GGAs, and HSE06 is a screened hybrid. A hyperfine coupling, as ESR or ENDOR sees it, is between the cell's one unpaired electron and a nucleus, with the atoms at rest, scalar relativity and no spin–orbit coupling. It has an isotropic (Fermi contact) part and a dipolar one, and its principal values include both. The core's polarisation is included for O, and left out for the metals. The nuclear g-factors are 5.586 for ¹H, −0.758 for ¹⁷O, 1.231 for ¹¹⁵In, 1.344 for ⁶⁹Ga and 0.350 for ⁶⁷Zn, from PySCF's table. An atom's spin is that within its own sphere, so the atoms' spins add up to less than one, and H's small sphere holds only about 37% of a neutral H atom's. The spread is the share of the atoms over which the spin lies, by the participation ratio of their spins' sizes. The pattern's standard deviation is that in field of all the ESR lines together, resolved splittings included, from the couplings of all the cell's In, Ga and H, taken as those isotopes, over all directions, at a g of 2 and in a much greater field. It isn't one line's width, and where one nucleus gives most of it, ESR may see separate lines. In, Ga and Zn count as bonded to O within 2.65, 2.35 and 2.5 Å, and to H within 2.45, 2.2 and 2.25, and H to O within 1.3. Such a form is almost never the stable one, and many sites have none. In eight small radicals in r²SCAN, each element's largest principal values were on average within 3% of those of PySCF with all electrons. In another, whose spin lies in a p orbital of O, r²SCAN's isotropic part there was 50% too large, and HSE06's 4%. At a Zn with spin in its d shell, the core's term that is left out can exceed the isotropic coupling. In six defects' cells in r²SCAN, four k-points moved the largest isotropic coupling by at most 3%, though in three the gap closed, so a larger cell, which wasn't tried, might not hold the electron so. LAK's and HSE06's values are at r²SCAN's structure, and would differ at their own. No second code has repeated a film. Against the largest principal values at ten nuclei, of interstitial Zn in ZnSe, H in CaF₂, muonium in MgO and the radicals ZnH, GaO and InO, HSE06's median miss was 5%, with eight within 30%, which passes our bars of 15% and three quarters. r²SCAN's was 5%, and LAK's 6%. But the only Ga and In among them, in GaO and InO, were 46 and 68% too small in HSE06, 30 and 44% in r²SCAN, and 10 and 12% in LAK. We found no measured coupling of a vacancy, or in a film."], "members": [{"member": "cell 1, site 89, Zn 52 (3 O)", "note": "Its form is shallow in r²SCAN, and may ionise in a larger cell.", "r²SCAN": 140.0, "LAK": 145.0, "HSE06": 147.0}, {"member": "cell 4, site 120, Zn 23 (3 O)", "note": "Its form is shallow in r²SCAN, and may ionise in a larger cell.", "r²SCAN": 221.0, "LAK": 221.0, "HSE06": 228.0}, {"member": "cell 6, site 104, Zn 52 (3 O)", "note": "Its form is shallow in r²SCAN, and may ionise in a larger cell. Its form lies over another that a wider search found at its site. Its form relaxes to another structure in HSE06.", "r²SCAN": 409.0, "LAK": 429.0, "HSE06": 433.0}], "agreement": {"margin": 10.0, "all methods": {"on_each_member's_sign": {"agree": 3, "disagree": 0}, "on_each_pair's_order": {"agree": 3, "disagree": 0}}, "LAK against r²SCAN": {"on_each_member's_sign": {"agree": 3, "disagree": 0}, "on_each_pair's_order": {"agree": 3, "disagree": 0}, "mean_difference": 8.33, "mean_absolute_difference_as_percent_of_the_mean_size": 3.2, "mean_absolute_difference_in_changes_between_members_as_percent_of_their_mean_size": 7.4}, "HSE06 against r²SCAN": {"on_each_member's_sign": {"agree": 3, "disagree": 0}, "on_each_pair's_order": {"agree": 3, "disagree": 0}, "mean_difference": 12.7, "mean_absolute_difference_as_percent_of_the_mean_size": 4.9, "mean_absolute_difference_in_changes_between_members_as_percent_of_their_mean_size": 6.3}}}]}